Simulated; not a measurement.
{"formula": "Pd5Bi6", "space_group": "Immm", "property": "relaxed structure and formation energy", "method": {"name": "r²SCAN", "program": "dft", "known_error": "On compounds other than oxides and halides in our tests, it missed measured formation enthalpies by 0.06 eV per atom and volumes by 1.6% on average. Its competing phases and elements may have used any of our builds. Put on one zero, their energies agreed within 0.13 meV per atom in nine of ten, but about one magnetic run in fifty ended in another state."}, "notes": ["A learned potential took the relaxation's first steps, and DFT finished it. No distortion of lower symmetry was looked for, except any that an order of spins or orbitals brings, so the crystal may be unstable against one.", "The values with spin–orbit coupling rest on a further run, with no atom moved. All the others leave it out. In our tests on four compounds of Pb, formation energies lay 0.12 eV per atom below measured enthalpies on average without the coupling, and 0.03 below with it.", "The hull is built from a list of measured and predicted phases of these elements, in the same method. Most of those were relaxed by a learned potential and then loosely by DFT, which in a few left the potential's cell as it was.", "In our tests the cohesive energies of 22 transition metals missed by 0.4 eV per atom on average, and a compound carries its elements' errors in proportion.", "Without spin–orbit coupling, which lowers free atoms of Tl, Pb, Bi and Po, the cohesive energy is too high.", "The states at the Fermi level are averaged over about 0.1 eV.", "A label such as Pd1 counts that element's sites, in the structure's order.", "The formation energy is relative to fcc Pd (ferromagnetic in r²SCAN, unlike the real metal; the moments lower that metal by about 10 meV per Pd atom) and rhombohedral Bi.", "Our list of phases has no other structure of this formula, so none was compared."], "structure": {"cell": {"a": 4.829, "b": 6.934, "c": 15.026}, "sites": [["Pd", "2a", 0, 0, 0], ["Pd", "4i", 0, 0, 0.3155], ["Pd", "4j", 0.5, 0, 0.1704], ["Bi", "4h", 0, 0.2561, 0.5], ["Bi", "8l", 0, 0.2518, 0.1637]], "relaxed_in": "r²SCAN", "before_relaxation": {"source": "a calculated one from the Alexandria database", "space_group": "Immm", "cell": {"a": 4.887, "b": 7.033, "c": 14.906}, "sites": [["Pd", "2a", 0, 0, 0], ["Pd", "4i", 0, 0, 0.3212], ["Pd", "4j", 0.5, 0, 0.1696], ["Bi", "4h", 0, 0.252, 0.5], ["Bi", "8l", 0, 0.2514, 0.1641]]}}, "values": {"formation_energy_eV_per_atom": -0.161, "energy_above_hull_meV_per_atom": 114, "cohesive_energy_eV_per_atom": 3.27, "band_gap_eV": 0.0, "states_at_fermi_level_per_eV_per_atom": 0.42, "unenhanced_sommerfeld_coefficient_mJ_per_K2_per_mol_of_atoms": 0.98, "density_g_per_cm3": 11.79, "volume_Å3_per_atom": 22.87, "magnetic_order": "none", "formation_energy_with_spin_orbit_eV_per_atom": -0.1, "band_gap_with_spin_orbit_eV": 0.0, "states_at_fermi_level_with_spin_orbit_per_eV_per_atom": 0.43, "dimensions_of_bonding": 3, "is_polar": false, "nearest_neighbours_Å": {"Pd–Bi": 2.87}, "neighbours": {"Pd1": "8 Bi (4 at 2.95 and 4 at 3.02 Å) and 4 Pd at 3.52 Å [distorted cuboctahedron]", "Pd2": "8 Bi (2 at 2.87, 4 at 2.98 and 2 at 3.29 Å) and 4 Pd (2 at 3.25 and 2 at 3.47 Å) [distorted anticuboctahedron]", "Pd3": "8 Bi (4 at 2.98, 2 at 3.03 and 2 at 3.07 Å) and 6 Pd (2 at 3.25, 2 at 3.47 and 2 at 3.52 Å)", "Bi1": "6 Pd (2 at 2.95, 2 at 3.07 and 2 at 3.29 Å) and 5 Bi (1 at 3.38 and 4 at 3.45 Å)", "Bi2": "7 Pd at 2.87 to 3.03 Å and 6 Bi at 3.44 to 3.54 Å"}, "lowest_mixture_of_other_formulas": [{"formula": "PdBi", "space_group": "P6_3/mmc", "share_of_atoms": 0.727, "formation_energy_eV_per_atom": -0.298, "structure_is_from": "the Materials Project"}, {"formula": "PdBi2", "space_group": "Fm-3m", "share_of_atoms": 0.273, "formation_energy_eV_per_atom": -0.214, "structure_is_from": "Alexandria"}], "energy_above_that_mixture_meV_per_atom": 114}, "notes_on_the_results": {"notes": ["The PdBi₂ in the mixture lies 18 meV per atom below a measured form, which is in space group C2/m (COD 9012855).", "No lower state came from starting with parallel spins."]}, "run_times": {"relaxation_and_ground_state": ["The learned potential PET-MAD, first guess at the structure, which DFT may not use (11 atoms): 11 s on 4 vCPUs (AMD EPYC).", "r²SCAN single point, 5 runs (11 atoms): from 10 s (135 k-points, spin-polarised, light settings) to 70 s (360 k-points) on 4 vCPUs, summing to 2.8 min.", "r²SCAN relaxation, 2 runs (11 atoms): 11 s (160 k-points, 5 steps) and 31 s (360 k-points, 6 steps) on 16 vCPUs (Intel Xeon).", "r²SCAN single point with band energies (11 atoms, 200 k-points, bands at 175 k-points): 11 s on 16 vCPUs (AMD EPYC).", "r²SCAN single point with density of states (11 atoms, 72 k-points, 576-point k-mesh for the density of states): 17 s on 16 vCPUs (Intel Xeon).", "r²SCAN+SOC single point with density of states (11 atoms, 72 k-points, 576-point k-mesh for the density of states): 35 s on 16 vCPUs (Intel Xeon).", "Together these used 40 vCPU-minutes."]}}